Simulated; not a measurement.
{"formula": "InCr(BF4)F2", "space_group": "P1", "property": "electronic permittivity and Born charges", "method": {"name": "HSE06 perturbation theory, with the ions held, on the structure from r²SCAN+U (U = 1 eV on Cr), in its magnetic order", "program": "dft", "known_error": "In our tests of HSE06 on 15 magnetic insulators, beside four in which it gave no value or didn't finish, the electronic permittivity was typically 6% from the measured one, and no crystal's mean error was much over 10%, except in two compounds of Eu, whose values were 20 and 51% too high."}, "notes": ["The indices and the reflectance, at normal incidence, hold well below the gap and above the vibrations, and the polarisability is by Clausius and Mossotti's relation. A single permittivity is a mean over directions, and the single index and the reflectance follow from the mean electronic permittivity. The principal indices are listed lowest first, and the birefringence is their spread.", "Tensors have x along a and y in the plane of a and b, and a Born tensor is that of the atom at its site's listed position, with a row for each direction of the field. An element's sites are numbered in the structure's order.", "The structure's stability wasn't tested in HSE06.", "The remaining notes are on the crystal's structure and ground state.", "In our tests on five chlorides and bromides, the gap in r²SCAN with a U was up to 1.5 eV too narrow. We have tested no fluoride, whose gap may be several eV too narrow.", "r²SCAN+U can choose the wrong magnetic order, or give one to a crystal that really has none."], "caution": "The crystal's structure or ground state is in some doubt; see the notes after the results.", "values": {"electronic_permittivity": 2.42, "refractive_index": 1.55, "principal_refractive_indices": [1.475, 1.547, 1.636], "birefringence": 0.161, "reflectance_below_the_gap": 0.047, "electronic_polarisability_Å3_per_formula_unit": 11.3, "electronic_permittivity_tensor": [[2.46, -0.06, -0.12], [-0.06, 2.19, 0.06], [-0.12, 0.06, 2.59]], "born_charges_e": [{"site": "In", "mean": 1.69, "tensor": [[1.95, 0.43, 0.16], [0.15, 1.19, -0.21], [0.08, -0.39, 1.95]]}, {"site": "Cr", "mean": 2.25, "tensor": [[2.17, 0.01, 0.38], [0.11, 2.02, -0.1], [0.51, -0.07, 2.55]]}, {"site": "B", "mean": 2.67, "tensor": [[2.55, 0.15, -0.14], [0.09, 2.68, 0.3], [-0.01, -0.11, 2.79]]}, {"site": "F1", "mean": -1.25, "tensor": [[-0.62, -0.01, -0.16], [0.04, -0.82, 0.61], [-0.39, 0.88, -2.31]]}, {"site": "F2", "mean": -1.0, "tensor": [[-1.31, 0.45, 0.02], [0.43, -0.96, -0.16], [0.02, -0.15, -0.72]]}, {"site": "F3", "mean": -1.21, "tensor": [[-1.92, -0.34, -0.71], [-0.18, -0.72, -0.03], [-0.5, -0.05, -0.99]]}, {"site": "F4", "mean": -1.05, "tensor": [[-0.83, -0.49, 0.07], [-0.29, -1.47, 0.39], [0.1, 0.57, -0.84]]}, {"site": "F5", "mean": -1.08, "tensor": [[-1.11, 0.15, 0.63], [0.21, -0.65, -0.39], [0.59, -0.25, -1.49]]}, {"site": "F6", "mean": -1.03, "tensor": [[-0.87, -0.33, -0.26], [-0.55, -1.27, -0.42], [-0.4, -0.43, -0.94]]}]}, "structure": {"cell": {"a": 4.822, "b": 5.489, "c": 5.922, "alpha": 96.1, "beta": 100.01, "gamma": 104.5}, "sites": [["In", "1a", 0, 0, 0], ["Cr", "1a", 0.2692, 0.7944, 0.6004], ["B", "1a", 0.6797, 0.3293, 0.461], ["F", "1a", 0.0164, 0.8353, 0.3279], ["F", "1a", 0.459, 0.4487, 0.4368], ["F", "1a", 0.5255, 0.7656, 0.8785], ["F", "1a", 0.5902, 0.1038, 0.5623], ["F", "1a", 0.7515, 0.2659, 0.2523], ["F", "1a", 0.9331, 0.4835, 0.6244]], "relaxed_in": "r²SCAN+U (U = 1 eV on Cr)", "starting_structure": "a calculated one from the Alexandria database"}, "ground_state": {"method": "r²SCAN+U", "program": "dft", "energy_above_hull_meV_per_atom": 92, "magnetic_order": "ferromagnetic", "kind_of_order_is_decided_in_this_method": false}, "notes_on_the_results": {"notes": ["The remaining notes are on the crystal's structure and ground state.", "The lowest calculated mixture of competing phases rests on the fitted energy of Cr, with which that metal's compounds are usually off by 0.1 eV for each of its atoms, and seldom by over 0.3. Alloys and other metal-rich compounds of Cr are left out in r²SCAN+U, and one of them might lower the mixture.", "The magnetic order is undecided, since the lowest states are too close to rank with confidence.", "The gap depends on the order: in r²SCAN+U and on the same k-points, another state, with opposed spins and no net moment, has a gap that is 0.15 eV wider."]}, "run_times": {"this_property": ["HSE06 single point (9 atoms, 36 k-points, spin-polarised): 1.9 min on 16 vCPUs (AMD EPYC).", "HSE06 DFPT permittivity and Born charges with their ground state (9 atoms, 36 k-points, further k-points of its own for the field's response, spin-polarised): 4.1 min on 16 vCPUs (AMD EPYC).", "Together these used 96 vCPU-minutes."]}}